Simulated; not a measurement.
{"formula": "LiCaMnCl5", "space_group": "C2/c", "property": "magnetocrystalline anisotropy and orbital moments", "method": {"name": "r²SCAN with spin–orbit coupling, in the projected form, by second variation", "program": "dft", "known_error": "On insulators with first-row d³ or high-spin d⁵ ions in our tests, it missed the measured anisotropy by up to 0.35 meV per magnetic atom. On eight of those in the DFT code, second variation missed by up to 0.13 meV, which was half of that crystal's measured value, and gave the wrong sign for one with a tiny anisotropy. r²SCAN has no unique form for spins that can tilt. On 60 random magnets with small cells, in the DFT code but with older PAW data and coarser k-meshes, the spin–orbit part in its multicollinear form, which we trust less, differed from the projected form's by a median of 21%, and had the other sign for 6. In the projected form, second variation came within 10% of self-consistent runs for 56 of the 58 of those that had both."}, "notes": ["These values belong to the calculated collinear order, which may well not be the real one, and another order would have others.", "The anisotropy is for 0 K, and includes the dipolar energy. We haven't tested the orbital moments against measurements.", "An element's sites are numbered as they come in the structure.", "The remaining notes are on the crystal's structure and ground state.", "In our tests on five chlorides and bromides, the gap in r²SCAN with a U was up to 1.5 eV too narrow.", "r²SCAN+U+rVV10 can choose the wrong magnetic order, or give one to a crystal that really has none."], "caution": "Some of these results are doubtful; see the notes after them.", "structure": {"cell": {"a": 10.189, "b": 10.222, "c": 10.114, "beta": 119.79}, "sites": [["Li", "4e", 0, 0.3063, 0.25], ["Ca", "4a", 0, 0, 0], ["Mn", "4e", 0, 0.6293, 0.25], ["Cl", "4e", 0, 0.0818, 0.25], ["Cl", "8f", 0.0316, 0.2613, 0.9686], ["Cl", "8f", 0.194, 0.4639, 0.3341]], "relaxed_in": "r²SCAN+U+rVV10 (U = 1.7 eV on Mn)", "starting_structure": "a calculated one from the Alexandria database"}, "values": {"anisotropy_constant_MJ_per_m3": 0.024, "anisotropy_energy_meV_per_magnetic_atom": 0.035, "easy_axis": "[1 0 0.31]", "hard_axis": "[0.22 0 1]", "direction_is_clear_of_the_known_error": false, "orbital_moments_μB": {"spins along [1 0 0.31]": {"Mn": 0.005}, "spins along b": {"Mn": 0.004}}}, "ground_state": {"method": "r²SCAN+U+rVV10", "program": "dft", "energy_above_hull_meV_per_atom": 99, "magnetic_order": "antiferromagnetic", "kind_of_order_is_decided_in_this_method": false}, "notes_on_the_results": {"notes": ["In the calculated order, spins are opposed in all of the Mn–Mn pairs at 5.66 Å and in all at 5.71 Å. The real crystal's pattern can be another.", "Spin–orbit coupling is added to the collinear state by second variation. In r²SCAN the spin moments within atomic spheres are Mn ±4.30, Cl2 ±0.04, Cl3 ±0.04 μB. This calculation leaves out the U, so its moments and gap differ from the ground state's. Without spin–orbit coupling, and on a rough k-mesh, the gap is about 4.2 eV.", "The easiest direction comes out as [1 0 0.31]. Spins along b cost 0.0346 meV per magnetic atom more, and along [0.22 0 1], the hardest, 0.0900. The barrier between the first two is K = 0.0243 MJ/m³. K is less than semilocal functionals usually miss by in an insulator, so which direction is easier isn't settled.", "In meV per magnetic atom, the energy along b less that along [1 0 0.31] is made of +0.0383 from spin–orbit coupling in second variation and −0.0037 from the dipolar fields between the atoms (without a sample's shape). Half the change in each element's spin–orbit energy is Li +0.0000, Ca −0.0004, Mn +0.0238, Cl +0.0146. That splits what two elements cause together equally between them, and would add up to the first part if second order were exact.", "Orbital moments are means over a site's atoms, projected on orthogonalised (Löwdin) atomic orbitals, in second variation, and positive where parallel to the atom's spin.", "The dipolar part is summed over the spin density of the run without spin–orbit coupling. It leaves out each atom's field on itself, taking an atom to be all the points that lie nearest to it. With touching spheres as the atoms, it would be +0.0002 meV per magnetic atom, in place of −0.0037.", "In its projected form, r²SCAN sees the spin density only along the direction that is being tested, so a tilt of the spins away from that direction has no exchange field.", "The finest k-mesh has 256 points, with a smearing of 0.05 eV. The directions are compared by their free energies at that smearing. The PAW data and the cutoff, of 528 eV, are the defaults of the DFT code.", "The remaining notes are on the crystal's structure and ground state.", "The magnetic order is undecided, since the lowest states are too close to rank with confidence.", "The gap depends on the order: in r²SCAN+U+rVV10 and on the same k-points, another state, with a net moment of 5.0 μB per formula unit, has a gap that is 0.07 eV narrower."]}, "run_times": {"this_property": ["r²SCAN single point (16 atoms, 32 k-points, spin-polarised): 36 s on 4 vCPUs (Intel Xeon).", "NumPy and SciPy, dipolar sum over the spin density: 21 s on 4 vCPUs (Intel Xeon).", "r²SCAN single point with force-theorem magnetic anisotropy, continued from the converged state, 2 runs (16 atoms, 32 k-points, spin-polarised): 85 s and 4.4 min (256-point k-mesh for the non-self-consistent bands) on 4 vCPUs (Intel Xeon).", "Together these used 27 vCPU-minutes."]}}